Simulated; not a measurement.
{"formula": "CaPdZn2Ga", "space_group": "Imm2", "property": "orbital make-up of the electronic states", "method": {"name": "r²SCAN, with Löwdin's projections of the states", "program": "our DFT code", "known_error": "In our tests on 61 crystals, our DFT code and VASP agreed within 0.05 eV on a centre and 1 point on a share nine times in ten, but another choice of orbitals often changes a share by 10 to 60% of itself, and typically moves a centre by 0.1 eV, or by 0.3 for an early metal's d and 0.7 for a metal's p."}, "notes": ["Our DFT code projects the states on free atoms' orbitals, made orthogonal by Löwdin's method, and our own script averages over energy, so counts and shares are approximate.", "A shell's centre is the mean energy of the middle 80% of its filled states, over all its element's atoms, and its marks are the means around their 10% and 90% points. Its count includes its share of the bonds, so a formally empty shell has one too.", "In our tests against measurement (in arXiv:1505.05245 and arXiv:2007.11150), r²SCAN put the d states of Zn and Cd 1.6 to 3.2 eV too high.", "Energies are from the Fermi level, and states are counted down to −12 eV, or −17 for Zn 3d, Ga 4s and Ga 4p. A shell may have gaps between its marks, so its centre is a mean and needn't be a level. Weight in a distant band can pull a mark far out, and the centre too.", "Densities of states are of both spins, and are converged to about 5%, except beside narrow peaks and in dips. Those at the Fermi level are averaged over about 0.1 eV, so beside a steep edge they take in its tail.", "The rest of the states lies in shells that aren't named, such as most elements' outer s, or in no orbital, as between the atoms. Most metals' empty p shells aren't projected on, so their neighbours' counts and shares take in part of that weight.", "The empty d shell of Ca is projected on for the shares, and not for the counts.", "The d shell of Ca is wide enough to take in part of the neighbours' states, so its weight at the Fermi level can be too high."], "structure": {"cell": {"a": 4.271, "b": 4.278, "c": 10.259}, "sites": [["Ca", "2a", 0, 0, 0], ["Pd", "2b", 0, 0.5, 0.2544], ["Zn", "2a", 0, 0, 0.6218], ["Zn", "2b", 0, 0.5, 0.7493], ["Ga", "2a", 0, 0, 0.3796]], "relaxed_in": "r²SCAN", "starting_structure": "a calculated one from the Alexandria database"}, "values": {"filled_shells": {"Pd 4d": {"electrons_per_atom": 9.5, "centre_eV": -3.18, "lower_mark_eV": -4.5, "upper_mark_eV": -1.9}, "Zn 3d": {"electrons_per_atom": 10.0, "centre_eV": -7.48, "lower_mark_eV": -7.9, "upper_mark_eV": -7.0}, "Ga 4s": {"electrons_per_atom": 1.5, "centre_eV": -6.53, "lower_mark_eV": -8.6, "upper_mark_eV": -1.6}, "Ga 4p": {"electrons_per_atom": 3.1, "centre_eV": -2.54, "lower_mark_eV": -5.9, "upper_mark_eV": -0.4}}, "states_at_the_fermi_level_per_eV_per_atom": 0.41, "mean_states_per_eV_per_atom_in_ranges_from_the_fermi_level": {"−1.5 to 0 eV": 0.43, "−0.3 to 0 eV": 0.41, "0 to 0.3 eV": 0.45, "0 to 1.5 eV": 0.4}, "shares_at_the_fermi_level_percent": {"Ga 4p": 32, "Ca 3d": 21, "Pd 4d": 11, "Ga 4s": 3, "Zn 3d": 1, "the rest": 32}, "states_at_the_fermi_level_per_eV_per_atom_of_its_element": {"Ca 3d": 0.44, "Pd 4d": 0.22, "Zn 3d": 0.011, "Ga 4s": 0.058, "Ga 4p": 0.66}}, "ground_state": {"method": "r²SCAN", "program": "our DFT code", "energy_above_hull_meV_per_atom": 75, "magnetic_order": "none"}, "notes_on_the_results": {"notes": ["Within 1.5 eV of the Fermi level the density of states, per eV and atom and averaged over about 0.1 eV, is highest (0.59) at −0.95 eV. Within 1.5 eV of the Fermi level it is lowest (0.29) at the lower end of that range."]}, "run_times": {"this_property": ["Our DFT code, r²SCAN single point with density of states, 2 runs (5 atoms, 9×9×9 k-mesh, 17×17×17 k-mesh for the density of states): 20 to 25 s each on 16 vCPUs (AMD EPYC).", "Of these, the runs added for the analysis of the shells (methods run: r²SCAN) used 5.3 vCPU-minutes.", "Of these, the runs added for the analysis of the Fermi level (methods run: r²SCAN) used 6.7 vCPU-minutes.", "A calculation may also rest on runs that weren't added for it."]}}